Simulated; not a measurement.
{"formula": "Ba3NbP4", "space_group": "Pnma", "property": "electric field gradients and quadrupole couplings", "method": {"name": "r²SCAN+rVV10", "program": "dft", "known_error": "In our tests on 74 crystals, 83 quadrupole couplings of various elements lay typically 10% from the measured ones, and within 25% four times in five, though small ones can be far off."}, "notes": ["The gradients are for atoms at rest. Vzz is the tensor's principal value of largest size. A coupling is the size of eQVzz/h, for the isotope's tabulated quadrupole moment Q (Stone, IAEA, INDC(NDS)-0833, 2021). A site's number counts its element's sites in the structure's order."], "caution": "Some of these results are doubtful; see the notes after them.", "values": {"sites": {"Ba1": {"Vzz_1e21_V_per_m2": -7.32, "asymmetry": 0.34, "isotope": "137Ba", "quadrupole_coupling_size_MHz": 41.8, "highest_NQR_line_MHz": 21.3}, "Ba2": {"Vzz_1e21_V_per_m2": 6.55, "asymmetry": 0.9, "isotope": "137Ba", "quadrupole_coupling_size_MHz": 37.4, "highest_NQR_line_MHz": 21.1}, "Nb": {"Vzz_1e21_V_per_m2": 5.66, "asymmetry": 0.64, "Vzz_axis": "towards a neighbouring P", "isotope": "93Nb", "quadrupole_coupling_size_MHz": 43.8, "highest_NQR_line_MHz": 7.06}, "P1": {"Vzz_1e21_V_per_m2": -4.07, "asymmetry": 0.16}, "P2": {"Vzz_1e21_V_per_m2": -3.14, "asymmetry": 0.31}, "P3": {"Vzz_1e21_V_per_m2": 8.45, "asymmetry": 0.4}}}, "structure": {"cell": {"a": 8.842, "b": 10.628, "c": 9.81}, "sites": [["Ba", "4c", 0.1549, 0.25, 0.0832], ["Ba", "8d", 0.0481, 0.5449, 0.3102], ["Nb", "4c", 0.2579, 0.25, 0.5252], ["P", "4c", 0.0189, 0.25, 0.415], ["P", "4c", 0.2038, 0.25, 0.7578], ["P", "8d", 0.1251, 0.5449, 0.9859]], "relaxed_in": "r²SCAN+rVV10", "starting_structure": "a calculated one from the Alexandria database"}, "ground_state": {"method": "r²SCAN+rVV10", "program": "dft", "energy_above_hull_meV_per_atom": 59, "magnetic_order": "none"}, "notes_on_the_results": {"notes": ["By Löwdin's projections, Nb's d orbitals hold 4.14 electrons, and dxy + dx²−y² − (dxz + dyz)/2 − dz² is +0.14, with z along the axis of Vzz. These counts move charge from anions to cations, so they compare only between sites with like neighbours, and to about 0.03 electron. A positive imbalance makes Vzz more positive, but uneven p orbitals, which aren't counted, often outweigh it.", "At Ba1, Ba2, P1, P2 and P3, a coarser mesh of k-points may change the gradient by up to a quarter, or by 0.04 × 10²¹ V/m² where it is small.", "Where the asymmetry is near 1, Vzz's sign and axis say little.", "The remaining notes are on the crystal's structure and ground state.", "The ground state's bands, in r²SCAN+rVV10, touch or overlap only slightly, and that functional can close a real gap."]}, "run_times": {"this_property": ["r²SCAN+rVV10 single point with electric field gradients, 2 runs (32 atoms): 27 s (72 k-points) and 32 s (120 k-points) on 16 vCPUs (AMD EPYC).", "r²SCAN+rVV10 single point (32 atoms, 120 k-points): 51 s on 16 vCPUs (AMD EPYC).", "Together these used 29 vCPU-minutes."]}}